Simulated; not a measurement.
{"formula": "Ra2CuHgO4", "space_group": "P4/mmm", "property": "magnetic ordering temperature, exchange couplings and magnons", "method": {"name": "r²SCAN linear response, with a classical Monte Carlo", "program": "The DFT code and UppASD 6.0.2"}, "notes": ["The spins are turned slightly, with all the electrons free to relax, and the energy is mapped on E = −Σ J e·e over pairs of unit vectors, so a positive J favours parallel spins.", "The response leaves out the U with which the crystal was relaxed.", "The Curie–Weiss temperature is much rougher than an ordering temperature, and can have the wrong sign where couplings compete.", "A coupling's neighbours are the number of such pairs that an atom of its first site has, on average.", "With the same couplings, quantum spins S would have mean-field and Curie–Weiss temperatures (S + 1)/S times as large as these classical ones.", "The values leave out spin–orbit coupling.", "The remaining notes are on the crystal's structure and ground state.", "One compound that might be among its lowest competing phases, Ra₈Cu₄Hg₄O₁₇ (structure by analogy, space group C2/m, with 33 atoms in its primitive cell), went uncalculated, so the energy above the hull may be too low.", "Nearly all the compounds of Ra from which the hull is built are copies of like elements' compounds, so a missing competing phase is likelier than usual.", "In our tests on ten oxides and oxychlorides of divalent Cu, the gap in r²SCAN with a U missed measured ones by 0.4 eV on average, and was from 1.0 too narrow to 0.4 too wide.", "r²SCAN+U can choose the wrong magnetic order, or give one to a crystal that really has none."], "caution": "Some of these results are doubtful; see the notes after them.", "structure": {"cell": {"a": 3.961, "c": 9.827}, "sites": [["Ra", "2g", 0, 0, 0.1998], ["Cu", "1c", 0.5, 0.5, 0], ["Hg", "1d", 0.5, 0.5, 0.5], ["O", "2f", 0, 0.5, 0], ["O", "2h", 0.5, 0.5, 0.2993]], "relaxed_in": "r²SCAN+U (U = 3 eV on Cu)", "starting_structure": "a guess, made by putting other elements into another crystal's structure, with its cell estimated from like compounds, by learned potentials and a fit to DFT's volumes"}, "values": {"neel_temperature_K": 168, "mean_field_temperature_K": 369, "curie_weiss_temperature_K": -319, "model_keeps_the_order": true, "magnon_bandwidth_meV": 484, "fastest_magnon_speed_km_per_s": 140, "mean_spins_with_what_they_induce_μB": {"Cu": 0.62}, "chief_couplings": [{"pair": "Cu–Cu", "distance_Å": 3.96, "neighbours": 4, "spins": "opposed", "J_meV": -19.7}, {"pair": "Cu–Cu", "distance_Å": 5.6, "neighbours": 4, "spins": "parallel", "J_meV": 7.5}, {"pair": "Cu–Cu", "distance_Å": 7.92, "neighbours": 4, "spins": "parallel", "J_meV": -7.3}, {"pair": "Cu–Cu", "distance_Å": 8.86, "neighbours": 8, "spins": "opposed", "J_meV": -1.5}, {"pair": "Cu–Cu", "distance_Å": 9.83, "neighbours": 2, "spins": "parallel", "J_meV": -0.04}, {"pair": "Cu–Cu", "distance_Å": 11.2, "neighbours": 4, "spins": "parallel", "J_meV": 3.3}]}, "ground_state": {"method": "r²SCAN+U", "program": "dft", "energy_above_hull_meV_per_atom": 0, "magnetic_order": "antiferromagnetic"}, "notes_on_the_results": {"notes": ["In this calculation it is an insulator, with a gap of 0.36 eV. That is judged on a k-mesh, between whose points so narrow a gap may close.", "All of one atom's couplings add up to: Cu +95.4 meV. In such a sum each counts as positive where it favours this order. The model fades them out between 7 and 14 Å, and each sum is of the faded ones, though the chief couplings are given whole. In the model, parallel spins lie 89 meV per spin above this order, with the structure held.", "Cooled in UppASD, the model ends in another collinear order, 0.05 meV per spin below this order. That gain is only 0.1% of the cooled state's energy. In that state the Cu–Cu pairs at 9.83 Å that are parallel in this order have a mean cosine of −1.00, and the Cu–Cu pairs at 11.31 Å that are parallel in this order have a mean cosine of −1.00. It differs only in how its layers are stacked, so it counts as the same.", "In one direction its order has next to no stiffness, since its layers or chains are hardly coupled or since couplings cancel, and a lone layer or chain of such spins never quite orders. So the Monte Carlo's figure is only an estimate: the temperature at which the order spreads across the finite sample that was simulated, or across one of its layers. Whether and where the real crystal orders would depend on its anisotropy and on quantum fluctuations, which are left out.", "The magnons are from linear spin-wave theory without anisotropy. The long waves' speed in the slowest direction couldn't be settled. The highest magnons lie above this calculation's gap of about 0.36 eV, though the theory assumes that they lie far below the electrons' own excitations. So their bandwidth may be far too high.", "The response is on a k-mesh of 108 points, with a smearing of 0.05 eV.", "On Cu, r²SCAN's magnons are probably too high, as Sr₂CuO₂Cl₂'s are by nearly half."]}, "run_times": {"this_property": ["r²SCAN single point (16 atoms, 75 k-points, spin-polarised, light settings): 58 s on 4 vCPUs (Intel Xeon).", "r²SCAN single point with exchange couplings (16 atoms, 108 k-points, spin-polarised): 2.8 min on 16 vCPUs (Intel Xeon).", "UppASD, classical Heisenberg Monte Carlo temperature scan with the model's ground state and spin waves (2 spins and 78 couplings per cell, supercells of some thousands of spins): 7.0 min on 2 vCPUs (AMD EPYC).", "Together these used 62 vCPU-minutes."]}}